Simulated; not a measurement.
{"formula": "Nb2FePdSn2", "space_group": "I-42d", "property": "Mössbauer parameters", "of": {"nucleus": "119Sn"}, "method": {"name": "r²SCAN", "program": "dft", "known_error": "In our tests its isomer shifts missed 27 measured ones by 0.12 mm/s on average, and its splittings were typically a quarter off, and too large for tin(II)."}, "notes": ["The parameters are for atoms at rest. Velocities are for the γ ray of 23.87 keV. The splitting has the sign of eQVzz, for the excited level's tabulated quadrupole moment Q of −132 mb (Stone, IAEA, INDC(NDS)-0833, 2021).", "The isomer shift is against CaSnO₃ or SnO₂, from the density at the nucleus by a straight line that is fitted to the measured shifts of 27 sites. How well it ranks similar crystals hasn't been tested.", "Spin–orbit coupling is left out, which can move the gradients at and beside Sn. In our tests it moved some heavy elements' by next to nothing, and Bi's in Bi₂Se₃ by over half.", "Where the asymmetry is near 1, the signs and Vzz's axis say little.", "The remaining notes are on the crystal's structure and ground state.", "r²SCAN puts the magnetic metals Cr, Fe and Co too low in energy beside many of their compounds, so one that has been made can seem unstable, most of all where that element is among its competing phases.", "In an intermetallic compound, boride, carbide or silicide of a transition metal, the gap in r²SCAN can be too wide as well as too narrow."], "structure": {"cell": {"a": 6.101, "c": 12.091}, "sites": [["Nb", "8d", 0.2289, 0.25, 0.125], ["Fe", "4a", 0, 0, 0], ["Pd", "4b", 0, 0, 0.5], ["Sn", "8d", 0.7554, 0.25, 0.125]], "relaxed_in": "r²SCAN", "starting_structure": "a calculated one from the Open Quantum Materials Database"}, "values": {"sites": {"Sn": {"isomer_shift_mm_per_s": 1.47, "quadrupole_splitting_mm_per_s": -0.15, "Vzz_1e21_V_per_m2": 1.62, "asymmetry": 0.95, "Vzz_axis": "at 83° to its shortest bond (to Fe)"}}}, "ground_state": {"method": "r²SCAN", "program": "dft", "energy_above_hull_meV_per_atom": 48, "magnetic_order": "none"}, "notes_on_the_results": {"notes": ["By Löwdin's projections, Sn's valence shell holds 1.31 s and 3.06 p electrons, of which the p orbital along the axis of Vzz holds 1.02 electrons, and the two across it 1.02 each on average. These counts move charge from anions to cations, so they compare only between sites with like neighbours, and to about 0.03 electron. In our tests an imbalance of under 0.2 electron followed the gradient poorly. In a few test crystals an s electron was worth about +3.6 mm/s of shift, and a p electron −0.4."]}, "run_times": {"this_property": ["r²SCAN single point with electric field gradients (12 atoms, 200 k-points): 28 s on 4 vCPUs (AMD EPYC).", "r²SCAN single point (12 atoms, 200 k-points): 33 s on 4 vCPUs (AMD EPYC).", "Together these used 4.1 vCPU-minutes."]}}